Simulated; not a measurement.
{"formula": "Sn5SbTe4", "space_group": "I4/m", "property": "optical response and colour of a metal", "method": {"name": "r²SCAN+rVV10", "program": "dft", "known_error": "In our tests on 21 metals, its reflectance near 633 nm missed the measured one by 4 percentage points in the median, but by 19 to 28 in copper, TiN and AuAl₂, and in an earlier test by 38 in VN."}, "notes": ["The spectrum is that of independent particles, without local fields or spin–orbit coupling. The free electrons' damping isn't calculated, but taken as 0.1 eV. The transitions between bands are smeared by 0.1 eV, and their lifetimes, which would smooth peaks and dips, are left out.", "A reflectance is a flat surface's at normal incidence, and the colour is that of its mirror reflection in daylight. They and ε are means over polarisations. The film is free-standing and has that mean ε, and the sunlight is AM1.5G. The sphere is far smaller than the wavelength, and a value for a range is a mean over photon energy. The dip is the lowest clear local minimum from 390 to 750 nm, and its place is only rough.", "The lowest plasmon is taken as the first energy at which ε₁ rises through zero with an ε₂ under 2, or under 5 if that zero is sharp. The strongest peak of energy loss can lie far higher. Over 8 eV ε₁ often grazes zero, so the plasmon can be many eV wide, and another zero could have counted. Its energy hasn't been tested against measurement."], "structure": {"cell": {"a": 9.938, "c": 6.244}, "sites": [["Sn", "2a", 0, 0, 0], ["Sn", "8h", 0.2094, 0.4007, 0], ["Sb", "2b", 0, 0, 0.5], ["Te", "8h", 0.1003, 0.7, 0]], "relaxed_in": "r²SCAN+rVV10", "starting_structure": "a calculated one from the Alexandria database"}, "values": {"unscreened_plasma_energy_of_free_electrons_eV": 3.94, "least_unscreened_plasma_energy_over_polarisations_eV": 3.65, "polarisation_of_plasmon_and_onset": "along c", "lowest_plasmon_eV": 14.82, "interband_onset_eV": null, "reflectance_percent": {"450 nm": 75, "550 nm": 70, "633 nm": 78, "650 nm": 78}, "permittivity_at_633_nm": {"ε1": -29, "ε2": 37}, "dip_in_reflectance": {"wavelength_nm": 530, "reflectance_percent": 69}, "interband_ε2": {"0.5 eV": 27, "0.75 eV": 12, "1 eV": 22, "1.25 eV": 50, "1.5 eV": 92, "2 eV": 34, "3 eV": 12, "5 eV": 2.2}, "plasmonic_quality_−ε1/ε2_at_633_nm": 0.76, "colour_CIELAB": {"L*": 88, "a*": 5, "b*": -1, "C*": 5}, "sunlight_absorbed_by_an_opaque_piece_percent": 30, "daylight_through_a_10_nm_film_percent": 13, "width_of_hyperbolic_range_eV": 0.0, "absorption_of_a_small_sphere_in_water_um2_per_um3": {"400 to 700 nm": 8.1, "700 to 1350 nm": 1.5}, "mean_interband_ε2_from_800_to_2500_nm": 38}, "ground_state": {"method": "r²SCAN+rVV10", "program": "dft", "energy_above_hull_meV_per_atom": 16, "magnetic_order": "none"}, "notes_on_the_results": {"notes": ["The free electrons' plasma energy is 3.94 eV (3.6 across c and 4.5 along c). The plasmon is given for light polarised along c, where the crystal conducts best. That polarisation's ε₁ first rises through zero at 0.83 eV, but with an ε₂ of 20 that is too damped to count as a plasmon. The lowest zero that is sharp, or has little loss, is the plasmon at 14.82 eV.", "Up to 8 eV, the mean ε₂ of the transitions between bands has local peaks of 94 at 1.6 eV and 5.6 at 6.8 eV. For light polarised along c, the ε₂ of the transitions between bands is already over 1 at 0.3 eV, the lowest energy that is looked at, so no onset is given. A clear window, in which it stays under 1 just above the plasmon, is looked for only where the plasmon lies under 5 eV.", "Between 0.5 and 5 eV, a small sphere of it in water absorbs with its most prominent peak at 4.82 eV, where its cross-section for each volume is 229 μm² per μm³ and ε is −3.3 + 2.2i. The sphere's plasmon needs ε₁ near −3.5 and a small ε₂.", "From 0.63 eV to 0.83 eV, ε₁ is negative for one polarisation and positive for another. But to count as hyperbolic it has to be larger in size than ε₂ in both, and no such range is 0.05 eV wide. Within that stretch it comes nearest at 0.68 eV, where ε is 9.3 + 12i across c and −23 + 32i along c."]}, "run_times": {"this_property": ["r²SCAN+rVV10 single point with independent-particle optics (10 atoms, 180 k-points, 90-point k-mesh for the optics, 158 bands, k·p interpolation between the k-points): 2.4 min on 4 vCPUs (AMD EPYC)."]}}